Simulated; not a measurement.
{"formula": "Li3Ni3Sn2", "space_group": "R3m", "property": "relaxed structure and formation energy", "method": {"name": "r²SCAN", "program": "dft", "known_error": "On alloys and other crystals with few anions or none in our tests, it missed measured formation enthalpies by 0.05 eV per atom and volumes by 1.5% on average. Its competing phases and elements may have used any of our builds. Put on one zero, their energies agreed within 0.13 meV per atom in nine of ten, but about one magnetic run in fifty ended in another state."}, "notes": ["A learned potential took the relaxation's first steps, and DFT finished it. No distortion of lower symmetry was looked for, except any that an order of spins or orbitals brings, so the crystal may be unstable against one.", "The values with spin–orbit coupling rest on a further run, with no atom moved. All the others leave it out.", "The hull is built from a list of measured and predicted phases of these elements, in the same method. Most of those were relaxed by a learned potential and then loosely by DFT, which in a few left the potential's cell as it was.", "In our tests the cohesive energies of 22 transition metals missed by 0.4 eV per atom on average, and a compound carries its elements' errors in proportion.", "The states at the Fermi level are averaged over about 0.1 eV.", "A label such as Li1 counts that element's sites, in the structure's order.", "The formation energy is relative to bcc Li, ferromagnetic fcc Ni and grey Sn.", "Our list of phases has no other structure of this formula, so none was compared.", "r²SCAN puts grey tin, the reference for Sn, about 0.1 eV per atom too far below white tin, the metal (against the real difference in Mehl et al., arXiv:2010.07168). So a metal's formation energy can be about 0.1 eV too high for each Sn atom, as our fit to measured intermetallics also finds, with a wide scatter. That changes its energy above the hull only where elemental Sn is a competing phase."], "values": {"formation_energy_eV_per_atom": -0.281, "energy_above_hull_meV_per_atom": 15, "cohesive_energy_eV_per_atom": 3.43, "band_gap_eV": 0.0, "states_at_fermi_level_per_eV_per_atom": 0.42, "unenhanced_sommerfeld_coefficient_mJ_per_K2_per_mol_of_atoms": 1.0, "density_g_per_cm3": 6.6, "volume_Å3_per_atom": 13.65, "magnetic_order": "none", "formation_energy_with_spin_orbit_eV_per_atom": -0.28, "band_gap_with_spin_orbit_eV": 0.0, "states_at_fermi_level_with_spin_orbit_per_eV_per_atom": 0.42, "dimensions_of_bonding": 3, "is_polar": true, "nearest_neighbours_Å": {"Ni–Sn": 2.53, "Li–Ni": 2.55, "Li–Li": 2.6}, "neighbours": {"Li1": "7 Ni (1 at 2.55, 3 at 2.60 and 3 at 2.61 Å), 1 Li at 2.64 Å and 6 Sn (3 at 2.97 and 3 at 2.99 Å)", "Li2": "4 Li (3 at 2.60 and 1 at 2.64 Å), 4 Sn (3 at 2.63 and 1 at 2.64 Å) and 6 Ni (3 at 3.03 and 3 at 3.04 Å)", "Li3": "5 Ni (1 at 2.58, 3 at 2.62 and 1 at 2.64 Å), 3 Li at 2.60 Å and 6 Sn (3 at 3.04 and 3 at 3.05 Å)", "Ni1": "4 Sn (1 at 2.53 and 3 at 2.60 Å), 7 Li (3 at 2.60, 1 at 2.64 and 3 at 3.04 Å) and 3 Ni at 3.01 Å", "Ni2": "4 Li (1 at 2.58 and 3 at 2.61 Å), 4 Sn (3 at 2.58 and 1 at 2.59 Å) and 6 Ni (3 at 2.97 and 3 at 3.01 Å)", "Ni3": "7 Li (1 at 2.55, 3 at 2.62 and 3 at 3.03 Å), 4 Sn (3 at 2.61 and 1 at 2.71 Å) and 3 Ni at 2.97 Å", "Sn1": "7 Ni (1 at 2.53, 3 at 2.58 and 3 at 2.61 Å) and 7 Li (1 at 2.64, 3 at 2.97 and 3 at 3.04 Å)", "Sn2": "5 Ni (1 at 2.59, 3 at 2.60 and 1 at 2.71 Å) and 9 Li (3 at 2.63, 3 at 2.99 and 3 at 3.05 Å)"}, "lowest_mixture_of_other_formulas": [{"formula": "Li3Ni2Sn2", "space_group": "R-3m", "share_of_atoms": 0.875, "formation_energy_eV_per_atom": -0.337, "structure_is_from": "Alexandria"}, {"formula": "Ni", "share_of_atoms": 0.125}], "energy_above_that_mixture_meV_per_atom": 15}, "structure": {"cell": {"a": 4.257, "c": 20.88}, "sites": [["Li", "3a", 0, 0, 0], ["Li", "3a", 0, 0, 0.1265], ["Li", "3a", 0, 0, 0.5008], ["Ni", "3a", 0, 0, 0.3743], ["Ni", "3a", 0, 0, 0.6242], ["Ni", "3a", 0, 0, 0.8777], ["Sn", "3a", 0, 0, 0.2532], ["Sn", "3a", 0, 0, 0.748]], "relaxed_in": "r²SCAN", "before_relaxation": {"source": "a calculated one from the Alexandria database", "space_group": "R3m", "cell": {"a": 4.297, "c": 21.083}, "sites": [["Li", "3a", 0, 0, 0], ["Li", "3a", 0, 0, 0.127], ["Li", "3a", 0, 0, 0.5012], ["Ni", "3a", 0, 0, 0.3753], ["Ni", "3a", 0, 0, 0.6248], ["Ni", "3a", 0, 0, 0.8769], ["Sn", "3a", 0, 0, 0.2536], ["Sn", "3a", 0, 0, 0.7485]]}}, "notes_on_the_results": {"notes": ["The relaxed crystal is itself among the listed phases, one from Alexandria.", "No lower state came from starting with parallel or opposed spins."]}, "run_times": {"relaxation_and_ground_state": ["The learned potential PET-OMat, first guess at the structure, which DFT may not use (8 atoms): 24 s on 4 vCPUs (AMD EPYC).", "r²SCAN single point, 11 runs: from 8 s (8 atoms, 256 k-points, light settings) to 24 s (8 atoms, 864 k-points) on 4 vCPUs (Intel Xeon), summing to 3.0 min.", "r²SCAN relaxation (8 atoms, 392 k-points, 5 steps): 36 s on 4 vCPUs (Intel Xeon).", "r²SCAN single point with band energies (8 atoms, 500 k-points, bands at 213 k-points): 18 s on 16 vCPUs (Intel Xeon).", "r²SCAN single point with density of states (8 atoms, 196 k-points, 1,568-point k-mesh for the density of states): 20 s on 4 vCPUs (Intel Xeon).", "r²SCAN+SOC single point with density of states (8 atoms, 196 k-points, 1,568-point k-mesh for the density of states): 25 s on 16 vCPUs (Intel Xeon).", "Together these used 29 vCPU-minutes."]}}